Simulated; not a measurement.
{"formula": "Ba3InS4Cl", "space_group": "I4/mcm", "property": "relaxed structure and ground state", "method": {"name": "LDA", "program": "dft", "in_general": "The crystal is relaxed with density functional theory in a plane-wave PAW code, using LDA, the local density approximation, with spin. DFT starts from a learned potential's guess (PET-MAD or PET-OMat) where that lies near the starting structure, and from the starting structure too where the guess goes far. A few collinear magnetic orders are tried wherever a moment survives, and the relaxation keeps the starting symmetry unless such an order lowers it. All this is at 0 K, for perfectly ordered crystals, without zero-point energy, spin–orbit coupling, a Hubbard U or long-range dispersion forces.", "caveats": ["Its PAW files were made for PBE, and in tests two programs' LDA formation energies typically differed by 0.01 eV per atom, and by 0.02 in oxides."]}, "structure": {"cell": {"a": 8.142, "c": 14.189}, "sites": [["Ba", "4a", 0, 0, 0.25], ["Ba", "8h", 0.1516, 0.6516, 0], ["In", "4b", 0, 0.5, 0.25], ["S", "16l", 0.1622, 0.6622, 0.3579], ["Cl", "4c", 0, 0, 0]], "relaxed_in": "LDA", "starting_structure": "a measured one from the Crystallography Open Database", "before_relaxation": {"space_group": "I4/mcm", "cell": {"a": 8.361, "c": 14.381}, "sites": [["Ba", "4a", 0, 0, 0.25], ["Ba", "8h", 0.1543, 0.6543, 0], ["In", "4b", 0, 0.5, 0.25], ["S", "16l", 0.1579, 0.6579, 0.3578], ["Cl", "4c", 0, 0, 0]]}}, "values": {"volume_Å3_per_atom": 26.13, "density_g_per_cm3": 4.88, "formation_energy_eV_per_atom": -1.917, "band_gap_eV": 2.61, "least_direct_gap_eV": 2.81, "magnetic_order": "none"}, "measured": ["Measured at an unlisted temperature: a = 8.361 Å and c = 14.381 Å (Pan et al., Journal of Solid State Chemistry, 2014; COD 1562238). The relaxed volume is 6.4% smaller. In the measured cell, the relaxed fractional coordinates put every atom within 0.06 Å of its measured place."], "notes_on_the_results": {"notes": ["Relaxed Ba₃InS₄Cl: space group I4/mcm, 18 atoms in the primitive cell, 26.13 Å³ per atom, 4.88 g/cm³", "Neighbours: Ba1 has 8 S at 3.41 Å and 2 Cl at 3.55 Å. Ba2 has 6 S (2 at 2.94 and 4 at 3.26 Å) and 2 Cl at 3.09 Å. In has 4 S at 2.41 Å [InS₄ tetrahedron, angles 101 to 114°]. S has 1 In at 2.41 Å and 5 Ba (1 at 2.94, 2 at 3.26 and 2 at 3.41 Å). Cl has 6 Ba (4 at 3.09 and 2 at 3.55 Å). The shortest Ba–Ba distance is 3.49 Å and Ba–In 3.95 Å.", "Formation energy: −1.917 eV per atom, from bcc Ba (space group Im-3m), tetragonal In (space group I4/mmm), orthorhombic S₈ (space group Fddd) and Cl₂ molecules.", "Magnetism: no moments survive from a start with parallel spins.", "Band gap (LDA): 2.61 eV, indirect, from Γ to the zone-boundary point k = (0, 0, 1). The least direct gap is 2.81 eV, at the zone-boundary point k = (0, 0, 1). Here k is in the reciprocal axes of the conventional cell."]}, "run_times": {"this_calculation": ["LDA single point, 2 runs (18 atoms): 13 s (5×5×5 k-mesh) and 14 s (3×3×3 k-mesh, spin-polarised) on 4 vCPUs (AMD EPYC).", "LDA relaxation (18 atoms, 3×3×3 k-mesh, 5 steps): 11 s on 4 vCPUs (AMD EPYC).", "LDA single point with band energies, 2 runs (18 atoms, 3×3×3 k-mesh): 16 s (bands at 12 k-points) and 28 s (bands at 37 k-points) on 4 vCPUs (AMD EPYC).", "Together these used 5.5 vCPU-minutes."]}}